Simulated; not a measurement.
{"formula": "KLuW2O8", "space_group": "C2/c", "property": "phonon spectrum", "method": {"name": "harmonic phonons by finite displacements in r²SCAN", "program": "Our DFT code for the forces and phonopy 4.13 for the interpolation, with our own scripts for the force constants and sums", "known_error": "In our tests of r²SCAN, 11 of 136 crystals with a measured structure had an imaginary mode, and in 7 crystals whose lowest mode was at 20i to 73i cm⁻¹, VASP's lay within 9 cm⁻¹ of it."}, "notes": ["The force constants are from frozen waves at 6 distinct wavevectors, on a superlattice that is at least 14 Å across.", "The LO–TO splitting is from Born charges and ε∞ found by perturbation theory in our DFT code with r²SCAN.", "The optical frequencies at Γ are without the shift of the longitudinal modes.", "The zone's boundary is listed only where a wave doubles the cell.", "The dispersion's lines are in the reciprocal axes of the conventional cell, and run from Γ up to the wave that doubles the primitive cell. A point with * is interpolated, which is least sure for the lowest branches, and can make a real mode imaginary. At ζ = 0 the longitudinal modes have their shift for that direction.", "A negative frequency is an imaginary one.", "Wavevectors q are in the reciprocal axes of the conventional cell. After ≡ comes the shortest equivalent one.", "The values leave out spin–orbit coupling.", "The remaining notes are on the crystal's structure and ground state.", "In a wide-gap oxide of Ti, V, Nb, Ta, Mo or W, the gap in r²SCAN is typically 0 to 15% below the measured edge of absorption, by our tests."], "caution": "Some of these results are doubtful; see the notes after them.", "values": {"has_imaginary_modes": true, "most_imaginary_frequency_cm-1": -11, "most_imaginary_at": "q = (1, 0, 0) ≡ (0, 1, 0)", "highest_frequency_cm-1": 949, "optical_frequencies_at_gamma_cm-1": [62, 88, 97, 102, 103, 109, 111, 112, 114, 120, 129, 129, 143, 146, 156, 157, 162, 169, 171, 180, 187, 196, 207, 220, 224, 236, 236, 260, 265, 283, 285, 290, 299, 300, 304, 318, 327, 344, 348, 351, 368, 372, 380, 397, 407, 420, 427, 436, 440, 453, 462, 526, 529, 599, 617, 673, 678, 728, 751, 759, 773, 776, 778, 808, 837, 882, 913, 927, 941], "highest_longitudinal_frequency_at_gamma_cm-1": 944, "frequencies_at_zone_boundary_cm-1": {"q = (1, 0, 0) ≡ (0, 1, 0)": [-11, 57, 72, 74, 96, 96, 99, 104, 114, 119, 122, 132, 132, 137, 142, 142, 150, 152, 161, 164, 165, 179, 180, 188, 194, 196, 202, 216, 237, 240, 260, 261, 265, 300, 304, 305, 311, 312, 321, 321, 338, 351, 355, 372, 385, 386, 400, 401, 420, 431, 438, 440, 444, 452, 525, 531, 609, 627, 664, 707, 734, 734, 736, 761, 783, 807, 811, 887, 890, 932, 942, 943], "q = (1/2, 1/2, 1/2)": [42, 56, 66, 86, 91, 92, 102, 106, 108, 115, 117, 120, 127, 128, 131, 139, 147, 147, 156, 160, 161, 176, 178, 190, 204, 219, 220, 225, 232, 233, 243, 256, 272, 277, 291, 300, 304, 310, 319, 337, 347, 356, 372, 377, 384, 392, 409, 413, 419, 424, 424, 431, 458, 462, 526, 528, 606, 607, 678, 683, 743, 760, 772, 775, 794, 795, 830, 881, 906, 918, 926, 937], "q = (1/2, 1/2, 0)": [51, 57, 57, 81, 84, 99, 102, 103, 108, 114, 118, 123, 125, 126, 139, 141, 149, 155, 157, 164, 171, 174, 186, 192, 195, 199, 206, 221, 240, 243, 250, 257, 276, 293, 297, 299, 306, 312, 319, 320, 326, 337, 360, 380, 382, 391, 404, 413, 418, 433, 438, 441, 445, 464, 527, 532, 606, 670, 678, 686, 736, 738, 763, 772, 784, 787, 815, 862, 909, 918, 929, 949], "q = (1, 0, 1/2)": [65, 65, 83, 83, 88, 88, 97, 97, 112, 112, 118, 118, 127, 127, 136, 136, 152, 152, 155, 155, 170, 170, 201, 201, 205, 205, 215, 215, 229, 229, 260, 260, 279, 279, 293, 293, 303, 303, 323, 323, 337, 337, 378, 378, 400, 400, 409, 409, 425, 425, 435, 435, 458, 458, 533, 533, 604, 604, 676, 676, 746, 746, 778, 778, 792, 792, 852, 852, 913, 913, 940, 940], "q = (0, 0, 1/2)": [74, 74, 79, 79, 87, 87, 102, 102, 106, 106, 119, 119, 129, 129, 141, 141, 146, 146, 152, 152, 172, 172, 176, 176, 207, 207, 224, 224, 237, 237, 245, 245, 275, 275, 285, 285, 304, 304, 326, 326, 342, 342, 367, 367, 404, 404, 411, 411, 424, 424, 433, 433, 454, 454, 529, 529, 638, 638, 693, 693, 743, 743, 774, 774, 796, 796, 842, 842, 910, 910, 930, 930]}, "dispersion_cm-1": {"(ζ, 0, 0)": {"ζ = 0": [0, 0, 0, 62, 88, 97, 102, 103, 111, 112, 112, 117, 120, 129, 129, 146, 156, 157, 162, 163, 169, 171, 180, 187, 196, 207, 220, 223, 236, 236, 260, 267, 283, 285, 290, 300, 300, 304, 318, 327, 344, 348, 356, 372, 380, 390, 397, 407, 420, 436, 440, 451, 453, 462, 526, 529, 617, 673, 678, 695, 731, 751, 759, 773, 778, 794, 808, 837, 913, 927, 929, 941], "ζ = 1/2*": [45, 47, 64, 86, 87, 96, 97, 102, 106, 115, 115, 121, 128, 134, 138, 144, 150, 151, 158, 162, 168, 177, 182, 192, 194, 202, 208, 220, 237, 245, 257, 259, 271, 292, 300, 302, 305, 305, 321, 325, 328, 332, 358, 378, 386, 386, 408, 414, 420, 433, 438, 444, 450, 455, 529, 532, 618, 658, 670, 702, 733, 743, 751, 758, 789, 792, 814, 863, 902, 929, 931, 946], "ζ = 1": [-11, 57, 72, 74, 96, 96, 99, 104, 114, 119, 122, 132, 132, 137, 142, 142, 150, 152, 161, 164, 165, 179, 180, 188, 194, 196, 202, 216, 237, 240, 260, 261, 265, 300, 304, 305, 311, 312, 321, 321, 338, 351, 355, 372, 385, 386, 400, 401, 420, 431, 438, 440, 444, 452, 525, 531, 609, 627, 664, 707, 734, 734, 736, 761, 783, 807, 811, 887, 890, 932, 942, 943]}, "(0, ζ, 0)": {"ζ = 0": [0, 0, 0, 62, 88, 97, 101, 103, 109, 111, 112, 114, 120, 129, 129, 143, 146, 157, 162, 169, 170, 171, 187, 188, 207, 218, 220, 223, 236, 237, 260, 265, 283, 290, 291, 299, 300, 304, 318, 331, 344, 348, 351, 368, 372, 380, 397, 407, 420, 427, 436, 440, 453, 502, 526, 529, 599, 663, 673, 678, 728, 751, 759, 776, 778, 802, 808, 881, 882, 913, 941, 944], "ζ = 1/2*": [14, 43, 69, 72, 83, 94, 98, 103, 106, 114, 122, 123, 127, 131, 135, 138, 146, 156, 163, 167, 169, 174, 180, 194, 202, 205, 214, 216, 234, 246, 253, 260, 279, 290, 297, 302, 303, 314, 316, 333, 340, 347, 355, 369, 379, 383, 397, 402, 419, 435, 436, 438, 448, 475, 526, 529, 610, 628, 670, 699, 731, 743, 758, 772, 773, 805, 809, 885, 886, 921, 941, 944], "ζ = 1": [-11, 57, 72, 74, 96, 96, 99, 104, 114, 119, 122, 132, 132, 137, 142, 142, 150, 152, 161, 164, 165, 179, 180, 188, 194, 196, 202, 216, 237, 240, 260, 261, 265, 300, 304, 305, 311, 312, 321, 321, 338, 351, 355, 372, 385, 386, 400, 401, 420, 431, 438, 440, 444, 452, 525, 531, 609, 627, 664, 707, 734, 734, 736, 761, 783, 807, 811, 887, 890, 932, 942, 943]}, "(0, 0, ζ)": {"ζ = 0": [0, 0, 0, 62, 88, 97, 102, 103, 110, 111, 112, 115, 120, 129, 129, 146, 148, 156, 157, 165, 169, 171, 180, 190, 196, 207, 220, 223, 236, 236, 260, 283, 284, 285, 290, 299, 300, 305, 318, 327, 344, 348, 352, 372, 380, 397, 407, 410, 420, 435, 440, 440, 453, 462, 526, 529, 617, 661, 673, 678, 751, 759, 761, 773, 778, 808, 818, 837, 907, 913, 927, 941], "ζ = 1/4*": [42, 43, 66, 71, 83, 97, 100, 101, 104, 111, 113, 115, 117, 129, 136, 144, 146, 153, 158, 163, 164, 177, 182, 185, 192, 216, 218, 225, 231, 241, 252, 267, 277, 283, 287, 293, 301, 304, 321, 328, 338, 351, 358, 372, 386, 404, 407, 413, 423, 433, 433, 438, 452, 457, 528, 529, 623, 653, 680, 686, 740, 762, 765, 780, 781, 804, 827, 841, 905, 919, 921, 938], "ζ = 1/2": [74, 74, 79, 79, 87, 87, 102, 102, 106, 106, 119, 119, 129, 129, 141, 141, 146, 146, 152, 152, 172, 172, 176, 176, 207, 207, 224, 224, 237, 237, 245, 245, 275, 275, 285, 285, 304, 304, 326, 326, 342, 342, 367, 367, 404, 404, 411, 411, 424, 424, 433, 433, 454, 454, 529, 529, 638, 638, 693, 693, 743, 743, 774, 774, 796, 796, 842, 842, 910, 910, 930, 930]}}, "density_of_states": {"bin_width_cm-1": 50, "percent_of_modes": [1, 8, 15, 10, 8, 7, 8, 6, 9, 2, 3, 0, 2, 3, 2, 5, 2, 2, 5], "percent_imaginary": "<0.1"}, "mean_frequency_cm-1": null, "zero_point_energy_meV_per_atom": null, "vibrational_entropy_J_per_K_mol_atoms": null, "isochoric_heat_capacity_J_per_K_mol_atoms": null}, "structure": {"cell": {"a": 10.631, "b": 10.242, "c": 7.49, "beta": 130.85}, "sites": [["K", "4e", 0, 0.201, 0.25], ["Lu", "4e", 0, 0.773, 0.25], ["W", "8f", 0.1978, 0.4994, 0.2353], ["O", "8f", 0.0219, 0.3903, 0.967], ["O", "8f", 0.1258, 0.0849, 0.6893], ["O", "8f", 0.1919, 0.4238, 0.4447], ["O", "8f", 0.2202, 0.1573, 0.1209]], "relaxed_in": "r²SCAN", "starting_structure": "a measured one from the Crystallography Open Database"}, "ground_state": {"method": "r²SCAN", "program": "our DFT code", "energy_above_hull_meV_per_atom": 0, "magnetic_order": "none"}, "notes_on_the_results": {"notes": ["There are imaginary modes at 1 of the 6 wavevectors that were calculated. The lowest calculated mode is 11i cm⁻¹ at the zone-boundary point q = (1, 0, 0) ≡ (0, 1, 0). It has 45% of its kinetic energy on W, 37% on Lu and 17% on O, and moves the atoms mostly along a. O moves furthest. So the crystal would probably distort at 0 K, unless zero-point motion prevents it. Heat can make such a structure stable, which harmonic phonons can't show.", "The sums over the modes don't count as values, since they need every mode to be real. With every imaginary mode taken as a real one of the same size, the sums over the zone give a mean frequency of 368 cm⁻¹, a zero-point energy of 68.5 meV per atom, and at 298 K an entropy of 21.2 and a heat capacity of 18.8 J/(K·mol of atoms). The lowest gap in the spectrum runs from 502 to 525 cm⁻¹.", "The remaining notes are on the crystal's structure and ground state.", "Learned potentials relaxed some other structures of this formula and put them higher, and DFT didn't calculate them, so one may still be lower."]}, "run_times": {"this_property": ["Our DFT code, r²SCAN single point (24 atoms, 4×4×4 k-mesh): 20 s on 4 vCPUs (AMD EPYC).", "Our DFT code, r²SCAN single point, 167 runs: from 9 s (24 atoms, 4×4×4 k-mesh) to 2.2 min (48 atoms, 32 k-points) on 16 vCPUs, summing to 79 min.", "Our DFT code, r²SCAN DFPT permittivity and Born charges with their ground state (24 atoms, 3×3×3 k-mesh, further k-points of its own for the field's response): 11 s on 16 vCPUs (AMD EPYC).", "phonopy, phonon spectrum and thermal properties from given force constants (24 atoms): 24 s on 4 vCPUs (Intel Xeon).", "phonopy, phonon density of states from given force constants (24 atoms): 8 s on 4 vCPUs (Intel Xeon).", "phonopy, phonon dispersion from given force constants (24 atoms): 2 s on 4 vCPUs (AMD EPYC).", "Together these used 21 vCPU-hours."]}}